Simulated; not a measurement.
{"formula": "ErBi2O4I", "space_group": "P4/mmm", "property": "quasiparticle band gap", "method": {"name": "G₀W₀ from r²SCAN, without phonons or spin–orbit coupling, but for the values that name the coupling", "program": "our DFT code", "known_error": "In our tests on nine simple compounds of Tl, Pb or Bi, G₀W₀ from r²SCAN was 0.3 eV too wide on average with spin–orbit coupling."}, "notes": ["The 4f electrons of Er are held in the core, so this is the gap between the other bands, and any 4f level inside it is missed. There is no harder PAW file with that core, so every run has the usual one for Er.", "Spin–orbit coupling on Bi and I can narrow the gap by tenths of an eV or more where their p or d states form a band edge, above all a degenerate one.", "Excitons absorb light below this gap: by some tens of meV in a covalent semiconductor, by up to several tenths of an eV in an oxide, and by 1 to 4 eV where molecular ions or separate groups, such as NO₂⁻ or VO₄³⁻, hold them.", "Our DFT code gives the quasiparticle levels, and our own scripts extrapolate them in plane waves and k-points and interpolate them onto a denser mesh of k-points.", "The remaining notes are on the crystal's structure and ground state.", "Er is calculated as trivalent, with its 4f electrons held in the core, so their moment and levels are left out. Its PAW file is pslibrary's, regenerated with an added f projector that was set by agreement with VASP.", "The ground state's values with spin–orbit coupling are our DFT code's without it, plus the changes that VASP finds in r²SCAN, since our DFT code can't add it with our PAW files that hold 4f electrons in the core."], "caution": "Some of these results are doubtful; see the notes after them.", "values": {"band_gap_eV": 2.75, "gap_type": "indirect", "valence_top_at": "X", "conduction_bottom_at": "Γ", "least_direct_gap_eV": 3.25, "least_direct_gap_at": "Γ", "numerical_error_eV": 0.06, "quasiparticle_weight_at_valence_top": 0.79, "quasiparticle_weight_at_conduction_bottom": 0.83, "gap_between_the_same_states_in_r²SCAN_eV": 1.79, "gap_between_the_same_states_with_bare_exchange_eV": 7.7}, "structure": {"cell": {"a": 3.889, "c": 9.667}, "sites": [["Er", "1a", 0, 0, 0], ["Bi", "2h", 0.5, 0.5, 0.2532], ["O", "4i", 0, 0.5, 0.1394], ["I", "1b", 0, 0, 0.5]], "relaxed_in": "r²SCAN", "starting_structure": "a measured one from the Crystallography Open Database"}, "ground_state": {"method": "r²SCAN", "program": "our DFT code", "energy_above_hull_meV_per_atom": 0, "band_gap_eV": 1.79, "magnetic_order_without_4f_moments": "none"}, "notes_on_the_results": {"notes": ["On 64 k-points, with the screening and the empty bands cut off at 100 eV, G₀W₀'s gap is an unconverged 2.65 eV. Extrapolating the mesh, from 16 and 64 points, changes that by +0.03 eV. Extrapolating the basis, by runs with harder PAW files and cutoffs of up to 260 eV on a coarser mesh, and by a remainder that is fitted to higher cutoffs in small cells, changes it by +0.07 eV. The numerical error is about ±0.06 eV, mostly from the basis.", "The gap with spin–orbit coupling is G₀W₀'s, less the 0.36 eV that the coupling takes from the gap in VASP's r²SCAN on this structure. That is only an estimate, and may be too wide, since VASP's band edges weren't searched for. The least direct gap with it is estimated in the same way. The coupling can't be added in our DFT code, since our PAW files with 4f electrons in the core are only scalar-relativistic.", "The remaining notes are on the crystal's structure and ground state.", "The ground state's band edges weren't searched for again with spin–orbit coupling, so its gap with that may be too wide."]}, "run_times": {"this_property": ["Our DFT code, G₀W₀@r²SCAN quasiparticle energies with their ground state, 6 runs (8 atoms): from 8 s (4 k-points, 373 bands, 100 eV screening cutoff) to 52 s (4 k-points, 1,441 bands, 260 eV screening cutoff) on 4 vCPUs (Intel Xeon), summing to 2.5 min.", "Our DFT code, r²SCAN single point with band energies (8 atoms, 72 k-points, bands at 6 k-points): 7 s on 4 vCPUs (Intel Xeon).", "Together these used 10 vCPU-minutes."]}}